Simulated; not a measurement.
{"formula": "BaYNiO4", "space_group": "I4mm", "property": "magnetic ordering temperature, exchange couplings and magnons", "method": {"name": "r²SCAN linear response, with a classical Monte Carlo", "program": "The DFT code and UppASD 6.0.2"}, "notes": ["These values belong to the calculated collinear order, which may well not be the real one, and another order would have others.", "The spins are turned slightly, with all the electrons free to relax, and the energy is mapped on E = −Σ J e·e over pairs of unit vectors, so a positive J favours parallel spins.", "The response leaves out the U with which the crystal was relaxed.", "The model leaves out anisotropy, which can hold a collinear order against a small gain.", "The Curie–Weiss temperature is much rougher than an ordering temperature, and can have the wrong sign where couplings compete.", "A coupling's neighbours are the number of such pairs that an atom of its first site has, on average.", "The remaining notes are on the crystal's structure and ground state.", "r²SCAN+U can choose the wrong magnetic order, or give one to a crystal that really has none."], "caution": "Some of these results are doubtful; see the notes after them.", "structure": {"cell": {"a": 3.811, "c": 12.698}, "sites": [["Ba", "2a", 0, 0, 0], ["Y", "2a", 0, 0, 0.2811], ["Ni", "2a", 0, 0, 0.6521], ["O", "2a", 0, 0, 0.4565], ["O", "2a", 0, 0, 0.8042], ["O", "4b", 0, 0.5, 0.1646]], "relaxed_in": "r²SCAN+U (U = 2.4 eV on Ni)", "starting_structure": "a guess, made by putting other elements into a known structure and scaling its cell"}, "values": {"curie_temperature_K": null, "mean_field_temperature_K": null, "curie_weiss_temperature_K": 674, "model_keeps_the_order": false, "magnon_bandwidth_meV": null, "mean_spins_with_what_they_induce_μB": {"Ni": 1.0}, "chief_couplings": [{"pair": "Ni–Ni", "distance_Å": 3.81, "neighbours": 4, "J_meV": 61.3}, {"pair": "Ni–Ni", "distance_Å": 5.39, "neighbours": 4, "J_meV": -7.8}, {"pair": "Ni–Ni", "distance_Å": 7.62, "neighbours": 4, "J_meV": -7.9}, {"pair": "Ni–Ni", "distance_Å": 8.75, "neighbours": 16, "J_meV": 0.02}, {"pair": "Ni–Ni", "distance_Å": 11.43, "neighbours": 4, "J_meV": -5.0}]}, "ground_state": {"method": "r²SCAN+U", "program": "dft", "energy_above_hull_meV_per_atom": 122, "magnetic_order": "ferromagnetic", "kind_of_order_is_decided_in_this_method": false}, "notes_on_the_results": {"notes": ["An oxide or a halide without a gap is often a false metal, whose couplings can be far from the real crystal's.", "In this calculation it is a metal.", "All of one atom's couplings add up to: Ni +174 meV. The model fades them out between 12 and 24 Å, and each sum is of the faded ones, though the chief couplings are given whole.", "Cooled in UppASD, the model ends in a spiral or canted state, 0.88 meV per spin below this order. That gain is 1.0% of the cooled state's energy. In that state the Ni–Ni pairs at 3.81 Å that are parallel in this order have a mean cosine of +0.90, and the Ni–Ni pairs at 11.43 Å that are parallel in this order have a mean cosine of +0.22.", "In a classical Monte Carlo (UppASD) the cooled state orders at 53 K, against 679 K in mean field. Since that state isn't the collinear order that was calculated, neither of its temperatures is given as a value. In one direction its order has next to no stiffness, since its layers or chains are hardly coupled or since couplings cancel, and a lone layer or chain of such spins never quite orders. So the Monte Carlo's figure is only an estimate: the temperature at which the order spreads across the finite sample that was simulated, or across one of its layers. Whether and where the real crystal orders would depend on its anisotropy and on quantum fluctuations, which are left out.", "The response is on a k-mesh of 1,125 points, with a smearing of 0.1 eV.", "A metal's distant couplings converge slowly. In our test on 142 metals of up to 16 atoms, by the force theorem, a k-mesh 1.5 times as fine, with the couplings faded out by 36 Å, changed the mean-field temperature by a median 1%. It changed those stiffnesses and magnon speeds that we would give as values by a median 3%, and one in ten by over 14%, and it reversed the order's stability against small turns in 9 of the metals.", "The remaining notes are on the crystal's structure and ground state.", "The magnetic order is undecided, since the lowest states are too close to rank with confidence.", "The Ni ions lie on a symmetry axis and, by a rough count from the net moment, may have their d level partly filled, and no run started from a Jahn–Teller distortion that alternates from ion to ion. So r²SCAN+U could have missed a gap that needs such a distortion, or an order of the orbitals or charges.", "The crystal comes out as a metal with its U, which suits insulators: a U favours moments, and an order of charges or orbitals that would open a gap can be missed."]}, "run_times": {"this_property": ["r²SCAN single point (7 atoms, 147 k-points, spin-polarised, light settings): 8 s on 4 vCPUs (AMD EPYC).", "r²SCAN single point with exchange couplings (7 atoms, 1,125 k-points, spin-polarised): 7.6 min on 4 vCPUs (Intel Xeon).", "UppASD, classical Heisenberg Monte Carlo temperature scan with the model's ground state (1 spin and 321 couplings per cell, supercells of some thousands of spins): 9.4 min on 2 vCPUs (Intel Xeon).", "UppASD, classical Heisenberg Monte Carlo temperature scan with the model's ground state, repeated with runs 16 times as long (1 spin and 321 couplings per cell, supercells of some thousands of spins): 18 min on 16 vCPUs (AMD EPYC).", "Together these used 5.7 vCPU-hours."]}}